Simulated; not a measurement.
{"series": "Ions by the loss of O from Sn(O)X2, in the gas", "what_changes": "the ligand X", "about": "These values are gathered from the members' own records, and the series may have further members that aren't given here. A pair of members is compared in the methods that have both. The methods disagree on it if two put it in opposite orders, each by more than any stated margin, and it's otherwise too close to tell if one is within that margin. Signs are counted likewise. A percentage is null where the mean size is within the margin. Agreement between methods doesn't show that they're right.", "quantities": [{"quantity": "the threshold at 0 K of dissociative attachment, with the electron on what is lost, in eV", "methods_and_checks": ["A threshold is the least energy that an electron has to bring for the parts at rest, with no barrier or resonance calculated, and a negative one means that the step gives out energy. Single points in PySCF, in a triple-zeta basis with diffuse functions (quadruple zeta for CCSD(T)), on ωB97X-D3(BJ) structures, with a shared spin–orbit shift and, unless the value is vertical, zero-point energy. A member may never have been made. Each ion has the lowest form that any start reached. Other isomers weren't searched for, and may lie lower. Thresholds of attachment aren't checked against measurements."], "members": [{"member": "e⁻ + Sn(O)Me2 → SnMe2 + O⁻ (X = Me)", "ωB97M-V": 2.08, "PBE0-D3(BJ)": 2.18, "r²SCAN-D4": 2.31, "B2GP-PLYP-D3(BJ)": 2.29, "CCSD(T)": 2.33}, {"member": "e⁻ + SnOF2 → SnF2 + O⁻ (X = F)", "ωB97M-V": 0.33, "PBE0-D3(BJ)": 0.46, "r²SCAN-D4": 0.6, "B2GP-PLYP-D3(BJ)": 0.51, "CCSD(T)": 0.62}, {"member": "e⁻ + SnOCl2 → SnCl2 + O⁻ (X = Cl)", "ωB97M-V": 0.71, "PBE0-D3(BJ)": 0.81, "r²SCAN-D4": 0.95, "B2GP-PLYP-D3(BJ)": 0.89, "CCSD(T)": 0.99}, {"member": "e⁻ + SnOBr2 → SnBr2 + O⁻ (X = Br)", "ωB97M-V": 0.82, "PBE0-D3(BJ)": 0.91, "r²SCAN-D4": 1.06, "B2GP-PLYP-D3(BJ)": 1.0, "CCSD(T)": 1.1}, {"member": "e⁻ + SnOI2 → SnI2 + O⁻ (X = I)", "ωB97M-V": 0.98, "PBE0-D3(BJ)": 1.06, "r²SCAN-D4": 1.23, "B2GP-PLYP-D3(BJ)": 1.18, "CCSD(T)": 1.28}, {"member": "e⁻ + SnO(OH)2 → Sn(OH)2 + O⁻ (X = OH, hydroxo)", "ωB97M-V": 0.83, "PBE0-D3(BJ)": 0.94, "r²SCAN-D4": 1.04, "B2GP-PLYP-D3(BJ)": 0.99, "CCSD(T)": 1.1}], "agreement": {"margin": 0.05, "all methods": {"on_each_member's_sign": {"agree": 6, "disagree": 0}, "on_each_pair's_order": {"agree": 14, "disagree": 0, "too_close_to_tell": 1}}, "PBE0-D3(BJ) against ωB97M-V": {"on_each_member's_sign": {"agree": 6, "disagree": 0}, "on_each_pair's_order": {"agree": 14, "disagree": 0, "too_close_to_tell": 1}, "mean_difference": 0.102, "mean_absolute_difference_as_percent_of_the_mean_size": 10.6, "mean_absolute_difference_in_changes_between_members_as_percent_of_their_mean_size": 3.2}, "r²SCAN-D4 against ωB97M-V": {"on_each_member's_sign": {"agree": 6, "disagree": 0}, "on_each_pair's_order": {"agree": 14, "disagree": 0, "too_close_to_tell": 1}, "mean_difference": 0.24, "mean_absolute_difference_as_percent_of_the_mean_size": 25.0, "mean_absolute_difference_in_changes_between_members_as_percent_of_their_mean_size": 3.8}, "B2GP-PLYP-D3(BJ) against ωB97M-V": {"on_each_member's_sign": {"agree": 6, "disagree": 0}, "on_each_pair's_order": {"agree": 14, "disagree": 0, "too_close_to_tell": 1}, "mean_difference": 0.185, "mean_absolute_difference_as_percent_of_the_mean_size": 19.3, "mean_absolute_difference_in_changes_between_members_as_percent_of_their_mean_size": 3.2}, "CCSD(T) against ωB97M-V": {"on_each_member's_sign": {"agree": 6, "disagree": 0}, "on_each_pair's_order": {"agree": 14, "disagree": 0, "too_close_to_tell": 1}, "mean_difference": 0.278, "mean_absolute_difference_as_percent_of_the_mean_size": 29.0, "mean_absolute_difference_in_changes_between_members_as_percent_of_their_mean_size": 3.2}}}, {"quantity": "the threshold at 0 K of dissociative ionisation, in eV", "methods_and_checks": ["A threshold is the least energy that an electron has to bring for the parts at rest, with no barrier or resonance calculated, and a negative one means that the step gives out energy. Single points in PySCF, in a triple-zeta basis with diffuse functions (quadruple zeta for CCSD(T)), on ωB97X-D3(BJ) structures, with a shared spin–orbit shift and, unless the value is vertical, zero-point energy. A member may never have been made. Each ion has the lowest form that any start reached. Other isomers weren't searched for, and may lie lower. The check that follows covers only the members that are marked as within it. On 16 measured thresholds of dissociative ionisation (of halomethanes, three hydrides and three carbonyls), ωB97M-V is off by a mean of 0.25 eV (2.1%), which passes the limit of 3% that was set beforehand, as do its trends."], "members": [{"member": "e⁻ + Sn(O)Me2 → SnMe2⁺ + O + 2 e⁻ (X = Me)", "ωB97M-V": 11.21, "PBE0-D3(BJ)": 11.11, "r²SCAN-D4": 11.35, "B2GP-PLYP-D3(BJ)": 11.33, "CCSD(T)": 11.49}, {"member": "e⁻ + SnOF2 → SnF2⁺ + O + 2 e⁻ (X = F)", "ωB97M-V": 12.86, "PBE0-D3(BJ)": 12.77, "r²SCAN-D4": 12.97, "B2GP-PLYP-D3(BJ)": 13.01, "CCSD(T)": 13.17}, {"member": "e⁻ + SnOCl2 → SnCl2⁺ + O + 2 e⁻ (X = Cl)", "ωB97M-V": 12.12, "PBE0-D3(BJ)": 12.02, "r²SCAN-D4": 12.26, "B2GP-PLYP-D3(BJ)": 12.23, "CCSD(T)": 12.39}, {"member": "e⁻ + SnOBr2 → SnBr2⁺ + O + 2 e⁻ (X = Br)", "ωB97M-V": 11.77, "PBE0-D3(BJ)": 11.66, "r²SCAN-D4": 11.91, "B2GP-PLYP-D3(BJ)": 11.86, "CCSD(T)": 12.03}, {"member": "e⁻ + SnOI2 → SnI2⁺ (rearranged) + O + 2 e⁻ (X = I)", "note": "SnI2⁺ has 1 new I–I contact at a bonding distance (3.15 Å). So this value isn't comparable with an intact ion's.", "ωB97M-V": 11.2, "PBE0-D3(BJ)": 11.05, "r²SCAN-D4": 11.37, "B2GP-PLYP-D3(BJ)": 11.21, "CCSD(T)": 11.43}, {"member": "e⁻ + SnO(OH)2 → Sn(OH)2⁺ + O + 2 e⁻ (X = OH, hydroxo)", "ωB97M-V": 11.77, "PBE0-D3(BJ)": 11.64, "r²SCAN-D4": 11.8, "B2GP-PLYP-D3(BJ)": 11.87, "CCSD(T)": 12.06}], "agreement": {"margin": 0.05, "all methods": {"on_each_member's_sign": {"agree": 6, "disagree": 0}, "on_each_pair's_order": {"agree": 13, "disagree": 0, "too_close_to_tell": 2}}, "PBE0-D3(BJ) against ωB97M-V": {"on_each_member's_sign": {"agree": 6, "disagree": 0}, "on_each_pair's_order": {"agree": 13, "disagree": 0, "too_close_to_tell": 2}, "mean_difference": -0.113, "mean_absolute_difference_as_percent_of_the_mean_size": 1.0, "mean_absolute_difference_in_changes_between_members_as_percent_of_their_mean_size": 3.6}, "r²SCAN-D4 against ωB97M-V": {"on_each_member's_sign": {"agree": 6, "disagree": 0}, "on_each_pair's_order": {"agree": 13, "disagree": 0, "too_close_to_tell": 2}, "mean_difference": 0.122, "mean_absolute_difference_as_percent_of_the_mean_size": 1.0, "mean_absolute_difference_in_changes_between_members_as_percent_of_their_mean_size": 7.2}, "B2GP-PLYP-D3(BJ) against ωB97M-V": {"on_each_member's_sign": {"agree": 6, "disagree": 0}, "on_each_pair's_order": {"agree": 13, "disagree": 0, "too_close_to_tell": 2}, "mean_difference": 0.0967, "mean_absolute_difference_as_percent_of_the_mean_size": 0.8, "mean_absolute_difference_in_changes_between_members_as_percent_of_their_mean_size": 7.3}, "CCSD(T) against ωB97M-V": {"on_each_member's_sign": {"agree": 6, "disagree": 0}, "on_each_pair's_order": {"agree": 13, "disagree": 0, "too_close_to_tell": 2}, "mean_difference": 0.273, "mean_absolute_difference_as_percent_of_the_mean_size": 2.3, "mean_absolute_difference_in_changes_between_members_as_percent_of_their_mean_size": 4.5}}}, {"quantity": "the threshold at 0 K of dissociative attachment, with the electron on what remains, in eV", "methods_and_checks": ["A threshold is the least energy that an electron has to bring for the parts at rest, with no barrier or resonance calculated, and a negative one means that the step gives out energy. Single points in PySCF, in a triple-zeta basis with diffuse functions (quadruple zeta for CCSD(T)), on ωB97X-D3(BJ) structures, with a shared spin–orbit shift and, unless the value is vertical, zero-point energy. A member may never have been made. Each ion has the lowest form that any start reached. Other isomers weren't searched for, and may lie lower. Thresholds of attachment aren't checked against measurements."], "members": [{"member": "e⁻ + Sn(O)Me2 → SnMe2⁻ + O (X = Me)", "ωB97M-V": 2.84, "PBE0-D3(BJ)": 2.76, "r²SCAN-D4": 2.91, "B2GP-PLYP-D3(BJ)": 2.96, "CCSD(T)": 2.96}, {"member": "e⁻ + SnOF2 → SnF2⁻ + O (X = F)", "ωB97M-V": 0.74, "PBE0-D3(BJ)": 0.7, "r²SCAN-D4": 0.93, "B2GP-PLYP-D3(BJ)": 0.84, "CCSD(T)": 0.96}, {"member": "e⁻ + SnOCl2 → SnCl2⁻ + O (X = Cl)", "ωB97M-V": 0.58, "PBE0-D3(BJ)": 0.56, "r²SCAN-D4": 0.79, "B2GP-PLYP-D3(BJ)": 0.7, "CCSD(T)": 0.8}, {"member": "e⁻ + SnOBr2 → SnBr2⁻ + O (X = Br)", "ωB97M-V": 0.55, "PBE0-D3(BJ)": 0.54, "r²SCAN-D4": 0.78, "B2GP-PLYP-D3(BJ)": 0.7, "CCSD(T)": 0.77}, {"member": "e⁻ + SnOI2 → SnI2⁻ + O (X = I)", "ωB97M-V": 0.51, "PBE0-D3(BJ)": 0.52, "r²SCAN-D4": 0.76, "B2GP-PLYP-D3(BJ)": 0.71, "CCSD(T)": 0.76}, {"member": "e⁻ + SnO(OH)2 → Sn(OH)2⁻ + O (X = OH, hydroxo)", "ωB97M-V": 1.78, "PBE0-D3(BJ)": 1.74, "r²SCAN-D4": 1.93, "B2GP-PLYP-D3(BJ)": 1.89, "CCSD(T)": 1.96}], "agreement": {"margin": 0.05, "all methods": {"on_each_member's_sign": {"agree": 6, "disagree": 0}, "on_each_pair's_order": {"agree": 12, "disagree": 0, "too_close_to_tell": 3}}, "PBE0-D3(BJ) against ωB97M-V": {"on_each_member's_sign": {"agree": 6, "disagree": 0}, "on_each_pair's_order": {"agree": 12, "disagree": 0, "too_close_to_tell": 3}, "mean_difference": -0.03, "mean_absolute_difference_as_percent_of_the_mean_size": 2.9, "mean_absolute_difference_in_changes_between_members_as_percent_of_their_mean_size": 3.6}, "r²SCAN-D4 against ωB97M-V": {"on_each_member's_sign": {"agree": 6, "disagree": 0}, "on_each_pair's_order": {"agree": 12, "disagree": 0, "too_close_to_tell": 3}, "mean_difference": 0.183, "mean_absolute_difference_as_percent_of_the_mean_size": 15.7, "mean_absolute_difference_in_changes_between_members_as_percent_of_their_mean_size": 7.5}, "B2GP-PLYP-D3(BJ) against ωB97M-V": {"on_each_member's_sign": {"agree": 6, "disagree": 0}, "on_each_pair's_order": {"agree": 12, "disagree": 0, "too_close_to_tell": 3}, "mean_difference": 0.133, "mean_absolute_difference_as_percent_of_the_mean_size": 11.4, "mean_absolute_difference_in_changes_between_members_as_percent_of_their_mean_size": 4.0}, "CCSD(T) against ωB97M-V": {"on_each_member's_sign": {"agree": 6, "disagree": 0}, "on_each_pair's_order": {"agree": 12, "disagree": 0, "too_close_to_tell": 3}, "mean_difference": 0.202, "mean_absolute_difference_as_percent_of_the_mean_size": 17.3, "mean_absolute_difference_in_changes_between_members_as_percent_of_their_mean_size": 5.0}}}]}